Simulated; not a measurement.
{"formula": "BaBiO3", "space_group": "C2/m", "property": "lattice thermal conductivity", "of": {"temperature_K": 300}, "method": {"name": "harmonic phonons by finite displacements in r²SCAN", "program": "Our DFT code for the forces and phonopy 4.13 for the interpolation, with our own scripts for the force constants and sums", "known_error": "In our tests of r²SCAN, 11 of 136 crystals with a measured structure had an imaginary mode, and in 7 crystals whose lowest mode was at 20i to 73i cm⁻¹, VASP's lay within 9 cm⁻¹ of it."}, "notes": ["Wavevectors q are in the reciprocal axes of the conventional cell.", "The vibrations are calculated without spin–orbit coupling, which can shift them with such heavy atoms."], "caution": "Some of these results are doubtful; see the notes after them.", "structure": {"cell": {"a": 10.641, "b": 6.15, "c": 6.207, "beta": 125.33}, "sites": [["Ba", "4i", 0.2489, 0, 0.7425], ["Bi", "2a", 0, 0, 0], ["Bi", "2d", 0, 0.5, 0.5], ["O", "4i", 0.2606, 0, 0.1886], ["O", "8j", 0.0396, 0.2577, 0.3011]], "relaxed_in": "r²SCAN", "starting_structure": "a calculated one from the Open Quantum Materials Database"}, "values": {"conductivity_W_per_m_K": null}, "measured": ["The measured thermal conductivity of the lattice is about 1.6 W/(m K), at 300 K, by steady-state heat flow, on a single crystal (Henriques et al., Advanced Science, 2025).", "Defects scatter too, so a real sample's value tends to lie below a perfect crystal's."], "ground_state": {"method": "r²SCAN", "program": "our DFT code", "energy_above_hull_meV_per_atom": 0, "magnetic_order": "none"}, "notes_on_the_results": {"notes": ["No conductivity was calculated, since the Boltzmann equation needs every phonon to be real.", "There are imaginary modes at 1 of the 6 wavevectors that were calculated. The lowest calculated mode is 16i cm⁻¹ at the zone-boundary point q = (1, 0, 0). It has 57% of its kinetic energy on Ba and 43% on O. O moves furthest. So the crystal would probably distort at 0 K, unless zero-point motion prevents it. Heat can make such a structure stable, which harmonic phonons can't show.", "The remaining notes are on the crystal's structure and ground state.", "The crystal's relaxation began in space group P-1 with 10 atoms in the primitive cell, and ended within 0.03 Å of the higher symmetry of space group C2/m.", "In r²SCAN, a gap as narrow as this crystal's is often half the real one, or less."]}, "run_times": {"this_property": ["Our DFT code, r²SCAN single point, 85 runs: from 11 s (10 atoms, 384 k-points) to 37 s (20 atoms, 192 k-points) on 16 vCPUs (AMD EPYC), summing to 36 min.", "Our DFT code, r²SCAN DFPT permittivity and Born charges with their ground state (10 atoms, 5×5×5 k-mesh, 7×7×7 k-mesh for the density and further k-points of its own for the field's response): 91 s on 16 vCPUs (AMD EPYC).", "phonopy, phonon spectrum and thermal properties from given force constants (10 atoms): 5 s on 4 vCPUs (AMD EPYC).", "phonopy, phonon density of states from given force constants (10 atoms): 3 s on 4 vCPUs (AMD EPYC).", "Together these used 9.9 vCPU-hours."]}}